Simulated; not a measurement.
{"formula": "GdAu", "space_group": "Pm-3m", "property": "Mössbauer parameters", "of": {"nucleus": "155Gd"}, "method": {"name": "r²SCAN", "program": "dft", "known_error": "In our tests its isomer shifts missed 17 measured ones by 0.02 mm/s on average, of a range of 0.7."}, "notes": ["The parameters are for atoms at rest. Velocities are for the γ ray of 86.5 keV. The coupling is eQVzz, for the ground level's tabulated quadrupole moment Q of +1270 mb (Stone, IAEA, INDC(NDS)-0833, 2021).", "The isomer shift is against a source in SmPd₃, from the density at the nucleus by a straight line that is fitted to the measured shifts of 17 sites. Thirteen of those sites are in closely related silicides, and none is in an oxide. In our tests on three metals, Vzz was 0.4 to 1.6 times the measured one.", "Spin–orbit coupling is left out, which can move the gradients at and beside Gd and Au. In our tests it moved some heavy elements' by next to nothing, and Bi's in Bi₂Se₃ by over half.", "The gradients are those of the magnetic state, whose order, uneven filling of the orbitals or slight distortion can give a site a gradient or an asymmetry that the structure's symmetry forbids.", "The remaining notes are on the crystal's structure and ground state.", "A real form can lie above another if it is made at high pressure or temperature. DFT can also misrank two forms, as r²SCAN puts rutile above anatase, and hcp Co above bcc.", "r²SCAN can choose the wrong magnetic order in a metal."], "caution": "The crystal's structure or ground state is in some doubt; see the notes after the results.", "structure": {"cell": {"a": 3.62}, "sites": [["Gd", "1a", 0, 0, 0], ["Au", "1b", 0.5, 0.5, 0.5]], "relaxed_in": "r²SCAN", "starting_structure": "a measured one from the Crystallography Open Database"}, "values": {"sites": {"Gd": {"isomer_shift_mm_per_s": 0.21, "quadrupole_coupling_mm_per_s": -0.66, "Vzz_1e21_V_per_m2": -1.51, "asymmetry": 0, "Vzz_axis": "along ⟨100⟩"}}}, "ground_state": {"method": "r²SCAN", "program": "dft", "energy_above_hull_meV_per_atom": 38, "magnetic_order": "antiferromagnetic"}, "notes_on_the_results": {"notes": ["No hyperfine field is given, since in our tests at Eu and Gd its contact part was 3 to 8 times the whole measured field.", "The structure's symmetry would allow no gradient at Gd, but the magnetic order, or a distortion too slight to be shown, breaks that symmetry.", "The remaining notes are on the crystal's structure and ground state.", "The crystal lies 38 meV per atom above another structure of this formula, one built by analogy with a form of TbAu, in space group Cmcm.", "In its magnetic order, a distortion strains the crystal by up to 0.9%, which is averaged out in the structure that is given."]}, "run_times": {"this_property": ["r²SCAN single point with electric field gradients, 2 runs (4 atoms, spin-polarised): 28 s (4,096 k-points) and 52 s (10,752 k-points) on 16 vCPUs (AMD EPYC)."]}}